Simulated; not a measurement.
{"formula": "LiPd6Pt", "space_group": "Fm-3m", "property": "plasma frequency and Fermi velocity", "method": {"name": "r²SCAN", "program": "The DFT code and BoltzTraP2 26.3.1", "known_error": "In our tests on 28 metals, its plasma frequencies missed the measured ones by 13% in the median and were mostly too high, most of all in the magnets Fe and FeSn, at 1.7 and 2.6 times the measured."}, "notes": ["BoltzTraP2 interpolated the bands from 969 irreducible k-points. The sums over the Fermi surface are at 300 K, without spin–orbit coupling. The plasma frequency is Drude's, unscreened. All electrons are taken to have one mean free path λ, which isn't calculated. Correlations that make electrons heavier are left out.", "These are the figures of the magnetic order that is given, and can change much with that order."], "caution": "The crystal's structure or ground state is in some doubt; see the notes after the results.", "values": {"plasma_frequency_eV": 5.6, "rms_fermi_velocity_1e5_m_per_s": 3.58, "resistivity_times_mean_free_path_1e-16_ohm_m2": 6.6, "spin_polarisation_of_current_percent": -10}, "structure": {"cell": {"a": 7.76}, "sites": [["Li", "4a", 0, 0, 0], ["Pd", "24d", 0, 0.25, 0.25], ["Pt", "4b", 0.5, 0.5, 0.5]], "relaxed_in": "r²SCAN", "starting_structure": "a calculated one from the Open Quantum Materials Database"}, "ground_state": {"method": "r²SCAN", "program": "dft", "energy_above_hull_meV_per_atom": 0, "magnetic_order": "ferromagnetic", "kind_of_order_is_decided_in_this_method": false}, "notes_on_the_results": {"notes": ["The mean plasma frequency is 3.76 eV for the majority spin and 4.15 eV for the minority spin, which add in squares. In these sums the two spins have 0.58 and 0.78 states per eV and atom, with root-mean-square velocities of 3.68 and 3.51 × 10⁵ m/s. With one relaxation time, the current's spin polarisation is 10%, in favour of the minority spin.", "The remaining notes are on the crystal's structure and ground state.", "The magnetic order is undecided, since the lowest states are too close to rank with confidence. DFT often gives a metal weak moments that the real one lacks, so this one's may not be real.", "Spin–orbit coupling takes the ground state's largest spin moment from 0.24 to 0.16 μB."]}, "run_times": {"this_property": ["r²SCAN single point with band energies, 2 runs (8 atoms, 9×9×9 k-mesh, spin-polarised): 16 s (bands at 35 k-points) and 19 s (bands at 72 k-points) on 4 vCPUs.", "r²SCAN single point with band energies, 8 runs (8 atoms, 9×9×9 k-mesh, spin-polarised): from 9 s (bands at 165 k-points) to 35 s (bands at 413 k-points) on 16 vCPUs (Intel Xeon), summing to 3.4 min.", "BoltzTraP2, band interpolation and Boltzmann transport, 5 runs (8 atoms, 28 bands): from 21 s (35 irreducible k-points) to 56 s (969 irreducible k-points) on 4 vCPUs (AMD EPYC), summing to 3.0 min.", "Together these used 68 vCPU-minutes."]}}